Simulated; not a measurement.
{"formula": "MgSc2MoO6", "space_group": "P1", "property": "magnetic ground state among collinear orders", "method": {"name": "r²SCAN+U (U = 2.7 eV on Mo)", "program": "dft", "known_error": "On oxides and halides with a U in our tests, it told rightly whether a magnet has a net moment or is an antiferromagnet in 158 of 184, missed measured ordered moments by 0.3 μB on average, and gave an order to 10 of 11 that really have none. Its competing phases and elements may have used one too. Put on one zero, their energies agreed within 0.13 meV per atom in nine of ten, but about one magnetic run in fifty ended in another state."}, "notes": ["The moments are spins alone, and a site's is that within a sphere whose radius is about 0.4 of its atom's shortest bond. That holds only a third to three quarters of a 4d or 5d ion's spin.", "A label such as O1 counts that element's sites, in the structure's order.", "The gap in r²SCAN+U may be too narrow, but a U on Mo or W can also open a gap in a crystal that is really a metal."], "caution": "Some of these results are doubtful; see the notes after them.", "structure": {"cell": {"a": 5.254, "b": 5.256, "c": 5.57, "alpha": 117.36, "beta": 90.37, "gamma": 119.53}, "sites": [["Mg", "1a", 0, 0, 0], ["Sc", "1a", 0.2052, 0.4234, 0.6326], ["Sc", "1a", 0.7142, 0.4241, 0.1383], ["Mo", "1a", 0.5073, 0.0109, 0.5181], ["O", "1a", 0.1089, 0.505, 0.3098], ["O", "1a", 0.3007, 0.1933, 0.8045], ["O", "1a", 0.3989, 0.1902, 0.3172], ["O", "1a", 0.6018, 0.91, 0.8107], ["O", "1a", 0.7853, 0.9049, 0.3196], ["O", "1a", 0.8987, 0.5106, 0.8154]], "relaxed_in": "r²SCAN+U (U = 2.7 eV on Mo)", "starting_structure": "a calculated one from the Alexandria database"}, "values": {"magnetic_order": "antiferromagnetic", "kind_of_order_is_decided_in_this_method": true, "net_moment_μB_per_formula_unit": 0.0, "site_moments_μB": {"Mo": [1.07, -1.07], "O1": [0.04, -0.04]}, "list_of_orders": [{"order": "the ground state's order (spins opposed in half of the Mo–Mo pairs at 5.25 Å, all at 5.29 Å, none at 5.57 Å and all at 5.63 Å)", "energy_meV_per_magnetic_atom": -2.5}, {"order": "spins opposed in all of the Mo–Mo pairs at 5.25 Å, none at 5.29 Å, all at 5.57 Å and half at 5.63 Å", "energy_meV_per_magnetic_atom": -1.7}, {"order": "spins opposed in half of the Mo–Mo pairs at 5.25 Å, all at 5.29 Å, all at 5.57 Å and none at 5.63 Å", "energy_meV_per_magnetic_atom": -1.1}, {"order": "spins opposed in all of the Mo–Mo pairs at 5.25 Å, none at 5.29 Å, none at 5.57 Å and half at 5.63 Å", "energy_meV_per_magnetic_atom": -1.1}, {"order": "parallel spins", "energy_meV_per_magnetic_atom": 0}]}, "ground_state": {"method": "r²SCAN+U", "program": "dft", "energy_above_hull_meV_per_atom": 53}, "notes_on_the_results": {"notes": ["By their coarse meshes of k-points, the list's energies can be several meV off.", "Spins are opposed in half of the Mo–Mo pairs at 5.25 Å and in all at 5.29 Å. The spins form alternating (010) layers, 3.9 Å apart.", "This is the lowest state found from nine collinear starts. The list's distances and energies, per Mo, are from rougher runs with fewer k-points, on the structure relaxed from parallel spins. With the full k-points, and relaxed only where that promised a gain, this state lies 2.5 meV per Mo below parallel spins. Relaxing this order promised next to no gain, so its structure is the one to which the parallel start relaxed. The list leaves out further states, from −0.3 up.", "The electrons with a U may settle in several states, and this is the lowest that a search found in this cell."]}}